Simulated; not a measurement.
{"formula": "LiAcOI2", "space_group": "P4/nmm", "property": "spin–orbit splittings at the band edges", "method": {"name": "r²SCAN with spin–orbit coupling", "program": "dft", "known_error": "In our tests on 11 semiconductors with no atom heavier than tellurium, r²SCAN's split-off energies were typically 5% under the measured ones (in Carrier and Wei, arXiv:cond-mat/0403409), while its gaps are usually too narrow, and its spin splittings have had only one test against measurement (Sakano et al., arXiv:1205.3005)."}, "notes": ["The bands, and so the gap, were made self-consistent with spin–orbit coupling, with no atom moved.", "The crystal has an inversion, which with time reversal keeps every level twofold, so no band's spins are split.", "The remaining notes are on the crystal's structure and ground state.", "The gap in r²SCAN+rVV10 is typically 20 to 30% too narrow, by our tests.", "With spin–orbit coupling a gap in r²SCAN+rVV10 is usually too narrow, so it needn't be nearer the real one than the gap without."], "caution": "The crystal's structure or ground state is in some doubt; see the notes after the results.", "structure": {"origin_choice": 2, "cell": {"a": 4.279, "c": 15.14}, "sites": [["Li", "2c", 0.25, 0.25, 0.4153], ["Ac", "2c", 0.25, 0.25, 0.9173], ["O", "2a", 0.75, 0.25, 0], ["I", "2c", 0.25, 0.25, 0.205], ["I", "2c", 0.25, 0.25, 0.6023]], "relaxed_in": "r²SCAN+rVV10", "starting_structure": "a calculated one from the Alexandria database"}, "values": {"r²SCAN_gap_without_the_coupling_eV": 3.74, "r²SCAN_gap_with_the_coupling_eV": 3.46, "valence_top_at": "Γ", "conduction_bottom_at": "Γ", "valence_spin_splitting_meV": 0, "valence_spin_splitting_coefficient_α_eV_Å": 0, "conduction_spin_splitting_meV": 0, "conduction_spin_splitting_coefficient_α_eV_Å": 0}, "ground_state": {"method": "r²SCAN+rVV10", "program": "dft", "energy_above_hull_meV_per_atom": 10, "magnetic_order": "none"}, "notes_on_the_results": {"notes": ["Without the coupling, neither edge is a threefold level that lies clear of the other bands, so no split-off energy is given.", "The remaining notes are on the crystal's structure and ground state.", "The crystal's strongest bonds, judged by their lengths, formed layers before its relaxation, and now form a three-dimensional network."]}, "run_times": {"this_property": ["r²SCAN single point, 2 runs (10 atoms): 14 s (32 k-points) and 34 s (144 k-points) on 4 vCPUs (Intel Xeon).", "r²SCAN single point with band energies, 2 runs (10 atoms, 32 k-points): 19 s (bands at 10 k-points) and 25 s (bands at 43 k-points) on 4 vCPUs (Intel Xeon).", "r²SCAN+SOC single point with band energies (10 atoms, 32 k-points, with a search for the band edges over many further k-points): 3.0 min on 16 vCPUs (Intel Xeon).", "Together these used 55 vCPU-minutes."]}}